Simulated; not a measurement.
{"formula": "La2IrS5", "space_group": "Pbam", "property": "magnetic ground state among collinear orders", "method": {"name": "r²SCAN", "program": "dft", "known_error": "On metals with no moment on V to Ni or in an f shell in our tests, it told rightly whether a magnet has a net moment or is an antiferromagnet in 4 of 7, gave moments to 7 of 18 that have no magnetic order, and made weak magnets' moments several times too large."}, "notes": ["The moments are spins alone, and a site's is that within a sphere whose radius is about 0.4 of its atom's shortest bond.", "A label such as S2 counts that element's sites, in the structure's order.", "The values with spin–orbit coupling rest on a further run, with no atom moved and the spins started along c. All the others leave it out."], "caution": "Some of these results are doubtful; see the notes after them.", "structure": {"cell": {"a": 7.984, "b": 11.037, "c": 3.886}, "sites": [["La", "4g", 0.1027, 0.3275, 0], ["Ir", "2b", 0, 0, 0.5], ["S", "2d", 0, 0.5, 0.5], ["S", "4g", 0.1685, 0.0523, 0], ["S", "4h", 0.1171, 0.7994, 0.5]], "relaxed_in": "r²SCAN", "starting_structure": "a calculated one from the Open Quantum Materials Database"}, "values": {"magnetic_order": "ferromagnetic", "kind_of_order_is_decided_in_this_method": false, "net_moment_μB_per_formula_unit": 0.6, "magnetisation_T": 0.041, "site_moments_μB": {"Ir": 0.28, "S2": 0.06}, "spin_polarisation_at_fermi_level_percent": -26, "with_spin_orbit": {"sizes_of_spin_moments_μB": {"Ir": 0.12}, "net_spin_moment_μB_per_formula_unit": 0.26}, "without_it_on_the_same_k_points": {"sizes_of_spin_moments_μB": {"Ir": 0.29}, "net_spin_moment_μB_per_formula_unit": 0.63}, "list_of_orders": [{"order": "spins opposed in half of the Ir–Ir pairs at 6.81 Å", "energy_meV_per_magnetic_atom": 0.0}, {"order": "parallel spins", "energy_meV_per_magnetic_atom": 0}, {"order": "spins opposed in all of the Ir–Ir pairs at 6.81 Å (0.2 μB on Ir)", "energy_meV_per_magnetic_atom": 1.4}, {"order": "no moments", "energy_meV_per_magnetic_atom": 6.0}]}, "ground_state": {"method": "r²SCAN", "program": "dft", "energy_above_hull_meV_per_atom": 103}, "notes_on_the_results": {"notes": ["By their coarse meshes of k-points, the list's energies can be several meV off.", "The polarisation is averaged over about 0.1 eV, and is negative since it favours the minority spin.", "The magnetic order is undecided, since the lowest states are too close to rank with confidence. One of them has opposed spins and no net moment, and the values are for another. DFT often gives a metal weak moments that the real one lacks, so this one's may not be real.", "This is the lowest state found from seven collinear starts. The list's distances and energies, per Ir, are from rougher runs with fewer k-points, on the structure relaxed from parallel spins. With the full k-points, and relaxed only where that promised a gain, the best other state lies 0.2 meV per Ir higher.", "Spin–orbit coupling takes the ground state's density of states at the Fermi level from 0.41 to 0.60 per eV per atom. So large a change may come from a sharp peak, and is then unreliable."]}}